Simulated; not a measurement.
{"formula": "AgCrF6", "space_group": "P-1", "property": "band gap and magnetic moments under pressure", "method": {"name": "r²SCAN+U (U = 1 eV on Cr), from cells of slightly less and more volume with the shape and atoms relaxed, at 0 K", "program": "dft", "known_error": "In our tests of r²SCAN on nine mostly stiff crystals without moments, the gap's dE/d ln V was on average 1.0 eV from the measured one and its dE/dP 7 meV per GPa, though a soft crystal's error per GPa can be many times that, and those tests say nothing of a magnet's slopes."}, "notes": ["The remaining notes are on the crystal's structure and ground state.", "r²SCAN+U can choose the wrong magnetic order, or give one to a crystal that really has none."], "caution": "Some of these results are doubtful; see the notes after them.", "values": {"gap_slope_with_pressure_meV_per_GPa": -12.1, "gap_slope_with_log_volume_eV": 0.35, "least_direct_gap_slope_with_log_volume_eV": 0.16, "log_moment_slope_with_log_volume": -0.1, "hydrostatic_bulk_modulus_GPa": 28.7}, "structure": {"cell": {"a": 4.903, "b": 5.095, "c": 5.399, "alpha": 64.86, "beta": 88.52, "gamma": 60.37}, "sites": [["Ag", "1a", 0, 0, 0], ["Cr", "1f", 0.5, 0, 0.5], ["F", "2i", 0.1278, 0.1432, 0.2808], ["F", "2i", 0.2645, 0.1644, 0.7346], ["F", "2i", 0.4522, 0.4058, 0.287]], "relaxed_in": "r²SCAN+U (U = 1 eV on Cr)", "starting_structure": "a calculated one, made by putting other elements into a structure from the Materials Project or the Crystallography Open Database and relaxing it with the learned potential PET-OMat"}, "ground_state": {"method": "r²SCAN+U", "program": "dft", "energy_above_hull_meV_per_atom": 0, "band_gap_eV": 0.71, "magnetic_order": "ferrimagnetic"}, "notes_on_the_results": {"notes": ["With 2% less and more volume (steps of 0.02 in ln V), and the shape and atoms relaxed, in the same magnetic order, the pressure changes by +0.64 and −0.51 GPa, which is a bulk modulus of 28.7 GPa. Each 1% of volume changes a by 0.30%, b by 0.63% and c by 0.16%, and the angles too.", "The r²SCAN+U gap changes by −7 meV when squeezed and by +7 meV when stretched, so dE/d ln V is 0.35 eV and dE/dP is −12.1 meV per GPa.", "The least direct gap changes by −3 meV when squeezed and by +3 meV when stretched, so its dE/d ln V is 0.16 eV and its dE/dP is −5.5 meV per GPa.", "The integral of the spin density's size, which is 0.38 μB per atom, changes by +0.21% when squeezed and by −0.19% when stretched, so d ln m/d ln V is −0.10. The net moment doesn't change.", "A slope of under 1 eV in the volume is within the method's error, so even its sign is unsure.", "The remaining notes are on the crystal's structure and ground state.", "The crystal has moments on Ag, which has no U, and in our tests on such compounds the gap in r²SCAN+U was typically a third of HSE06's."]}, "run_times": {"this_property": ["r²SCAN+U relaxation in a fixed cell, 11 runs (8 atoms, 432 k-points, spin-polarised): from 23 s (2 steps) to 62 s (5 steps) on 16 vCPUs (AMD EPYC), summing to 7.4 min.", "r²SCAN+U single point with band energies, 3 runs (8 atoms, 432 k-points, bands at 130 k-points, spin-polarised): 16 to 29 s each on 16 vCPUs (AMD EPYC), summing to 66 s.", "Together these used 2.3 vCPU-hours."]}}